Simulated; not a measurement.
{"title": "Ligand exchange on a hydrogen-ended face, on Si(100)-(2×1), with one H on each dimer atom: Si(nPr)(OMe)₃ binds at Si–H and loses OMe as MeOH", "sort": "ligand exchange on a hydrogen-ended face", "process": "Steps of this sort occur in an inhibitor's adsorption for area-selective deposition. These molecules and this surface are one of many combinations that were calculated for comparison, and need not be a working process.", "equation": "Si–H* + Si(nPr)(OMe)₃ → Si–Si(nPr)(OMe)₂* + MeOH", "notation": "A star marks what is bound to the surface. nPr is propyl and OMe is methoxo.", "surface": "Si(100)-(2×1), with one H on each dimer atom", "molecules": ["Si(nPr)(OMe)₃, trimethoxy(propyl)silane", "MeOH, methanol"], "series": [{"series": "on several surfaces: Si(nPr)(OMe)₃ binds at X–H and loses OMe as MeOH", "what_changes": "the surface", "here": "Si(100)-(2×1), with one H on each dimer atom"}, {"series": "on Si(100)-(2×1), with one H on each dimer atom: Si(nPr)L₃ binds at Si–H and loses L as HL", "what_changes": "the ligand L", "here": "OMe"}, {"series": "on Si(100)-(2×1), with one H on each dimer atom: a precursor of Si binds at Si–H and loses OMe as MeOH", "what_changes": "the rest of the precursor", "here": "Si(nPr)(OMe)₃"}], "method": {"slab": "The slab was cut from the bulk crystal, with 7 atomic layers and an H-capped back. The lowest 2 layers and their H are held. The cell has r²SCAN+rVV10's own lattice constants. This is the flat monohydride, whereas a wafer that was last cleaned in HF is rougher and richer in H. For this record DFT relaxed all but the 32 held atoms of the slab's 80 (Si₅₆H₂₄), in a periodic cell of 10.87 by 10.87 Å at 90° (1.18 nm²) that is 30 Å high.", "dft": "Plane-wave PAW DFT in our DFT code, with a cutoff of 540 eV (around which the plane waves fade out), a 2×2 mesh of k-points shifted from Γ by 0.5 and 0.5 of a step, Gaussian smearing of 0.01 eV and a dipole correction. Each gas is one molecule in a box, at the same cutoff. Structures were converged on r²SCAN+rVV10's own forces, to 0.03 eV/Å unless a doubt says otherwise, by our optimiser, in which a learned potential only chooses the next point. Each energy is then a single point with a search for lower electronic states, magnetic ones included. The values in HSE06-D3(BJ), rev-vdW-DF2, RPBE and ωB97M-V are such single points on r²SCAN+rVV10's structures, and not those methods' own minima or saddles. RPBE has no dispersion term, so can put a state that dispersion binds, as it does a large adsorbed molecule, far too high.", "search": "Paths were searched with the potential PET-MAD (PET-MAD-S 1.6, learned from r²SCAN without spin), with D3(BJ) added. From 2 choices of reacting atoms it relaxed 288 poses with the bonds half made, tried to climb from 35 of them to saddles, and drove the bonds from 20 other starts, and found 18 paths, repeats included. A second learned potential made 184 further searches for saddles and relaxed 200 poses of the adsorbed gas. 5 of the lowest paths were then tried in DFT. The record gives one that runs downhill from the gas if there is one, and otherwise the lowest, preferring those without side reactions. Each saddle has a negative curvature in DFT, and was followed down on both sides. A lower path, or another reaction altogether, may exist. Any barrier between the gas and the path's start wasn't searched for in DFT.", "zero_point_terms": "They are harmonic, from the vibrations of 17 atoms at and around the reacting bonds, with all the others held. Each is for r²SCAN+rVV10's own states, and needn't suit a method whose value is between others. None is given for a value whose free molecule isn't wholly among those atoms.", "warnings": "The optimiser's points go through the program's interface for dynamics, which can warn of a trajectory's energy whenever the search jumps to an unrelated structure. A real change of electronic state at a given structure shows against its single point, and is then listed as a doubt."}, "known_errors": ["This sort of step hasn't been checked against measurements. Where 17 of our saddles' energies from the gas were set against experiments, mostly for small molecules on silicon and metals, r²SCAN+rVV10 was off by 0.38 eV on average (70% of their mean size), and too low in 16. On the same structures the error was 0.30 eV (55%) in rev-vdW-DF2, 0.28 eV (51%) in RPBE.", "In 97 random steps of this kind, searched with one potential, a second search with twice the tries found a path more than 0.1 eV lower, or one with no barrier, in 16, where barriers averaged 0.9 eV. Three slower ones hadn't ended, and neither search can find a mechanism that wasn't among its routes.", "On our structures, mostly of non-metals, VASP's single points repeated 133 of r²SCAN+rVV10's barriers to 0.008 eV on average (1% of their mean size), and 159 reaction energies to 0.012 eV (1%). A finer k-mesh moved such values by under 0.01 eV on average (under 1%), and by 0.17 eV at most.", "Energies are electronic ones, extrapolated to no smearing, with no zero-point, thermal or entropy terms and no spin–orbit coupling. They hold for this slab and coverage, and the slab's size wasn't varied for this case."], "reacting_bonds": {"site_and_mechanism": "at a SiH bonded to three Si, with that group's own hydrogen", "bonds_to_form": ["H79–O93", "Si81–Si55"], "bonds_to_break": ["Si55–H79", "Si81–O93"]}, "outcome": "One saddle was found on the path.", "values": [{"quantity": "barrier", "definition": "The energy of the saddle less that of the adsorbed complex. The path itself starts 0.04 eV above the latter, and no barrier between those two was calculated.", "eV": {"r²SCAN+rVV10": 1.87, "HSE06-D3(BJ)": 1.77, "rev-vdW-DF2": 1.81, "RPBE": 2.26, "ωB97M-V": 1.97}, "agreement": "The slab's 4 methods with dispersion span 0.20 eV, or 11% of r²SCAN+rVV10's value.", "zero_point_term_to_add_eV": {"r²SCAN+rVV10": 0.06}}, {"quantity": "saddle's energy from the gas", "definition": "The energy of the saddle less that of the reactants apart. It's negative where the saddle lies below the gas's level.", "eV": {"r²SCAN+rVV10": 1.38, "HSE06-D3(BJ)": 1.14, "rev-vdW-DF2": 1.3, "RPBE": 2.61, "ωB97M-V": 1.36}, "agreement": "The slab's 4 methods with dispersion agree on the sign, and span 0.24 eV, or 17% of r²SCAN+rVV10's value. RPBE, without dispersion, has the same sign as r²SCAN+rVV10."}, {"quantity": "reverse barrier", "definition": "The energy of the saddle less that of the path's end.", "eV": {"r²SCAN+rVV10": 1.09, "HSE06-D3(BJ)": 1.15, "rev-vdW-DF2": 1.11, "RPBE": 1.17, "ωB97M-V": 1.21}, "agreement": "The slab's 4 methods with dispersion span 0.12 eV, or 11% of r²SCAN+rVV10's value.", "zero_point_term_to_add_eV": {"r²SCAN+rVV10": 0.0}}, {"quantity": "largest rise", "definition": "Each method's own largest rise from one state to a later one, between the reactants and the products, among the states that it calculated. In r²SCAN+rVV10 it's from the adsorbed complex to the saddle.", "eV": {"r²SCAN+rVV10": 1.87, "HSE06-D3(BJ)": 1.77, "rev-vdW-DF2": 1.81, "RPBE": 2.61, "ωB97M-V": 1.97}, "agreement": "The slab's 4 methods with dispersion span 0.20 eV, or 11% of r²SCAN+rVV10's value.", "zero_point_term_to_add_eV": {"r²SCAN+rVV10": 0.06}}, {"quantity": "adsorption energy", "definition": "The energy of the adsorbed complex less that of the reactants apart. It's negative where the gas binds, before it reacts. Only places near the reacting sites were searched.", "eV": {"r²SCAN+rVV10": -0.48, "HSE06-D3(BJ)": -0.63, "rev-vdW-DF2": -0.5, "RPBE": 0.35, "ωB97M-V": -0.6}, "agreement": "The slab's 4 methods with dispersion agree on the sign, and span 0.15 eV, or 31% of r²SCAN+rVV10's value. RPBE, without dispersion, has the opposite sign to r²SCAN+rVV10."}, {"quantity": "reaction energy", "definition": "The energy of the products apart less that of the reactants apart. It's negative where the step releases energy. The surface after was relaxed from this path's end, and may not be in its lowest form.", "eV": {"r²SCAN+rVV10": 0.62, "HSE06-D3(BJ)": 0.3, "rev-vdW-DF2": 0.5, "RPBE": 1.22, "ωB97M-V": 0.53}, "agreement": "The slab's 4 methods with dispersion agree on the sign, and span 0.32 eV, or 52% of r²SCAN+rVV10's value. RPBE, without dispersion, has the same sign as r²SCAN+rVV10."}, {"quantity": "reaction energy before anything leaves", "definition": "The energy of the path's end less that of the reactants apart.", "eV": {"r²SCAN+rVV10": 0.3, "HSE06-D3(BJ)": -0.01, "rev-vdW-DF2": 0.2, "RPBE": 1.45, "ωB97M-V": 0.16}, "agreement": "The slab's 4 methods with dispersion lie on both sides of zero, and span 0.31 eV, or 103% of r²SCAN+rVV10's value. RPBE, without dispersion, has the same sign as r²SCAN+rVV10."}, {"quantity": "desorption energy of what leaves", "definition": "The energy of the products apart less that of the path's end. It includes the surface's relaxation afterwards, and no barrier to it was searched for.", "eV": {"r²SCAN+rVV10": 0.32, "HSE06-D3(BJ)": 0.32, "rev-vdW-DF2": 0.3, "RPBE": -0.23, "ωB97M-V": 0.38}, "agreement": "The slab's 4 methods with dispersion agree on the sign, and span 0.08 eV, or 25% of r²SCAN+rVV10's value. RPBE, without dispersion, has the opposite sign to r²SCAN+rVV10.", "zero_point_term_to_add_eV": {"r²SCAN+rVV10": -0.03}}], "notes": ["A separate search over sites and conformers found no product of this equation alone that lies more than 0.05 eV below this path's.", "No rate is given, since the barrier or the vibrations that were calculated don't support one.", "HSE06-D3(BJ)'s values are less sure, since the program warned of the saddle (dispersion reference change)."], "states": {"about": "All of these are r²SCAN+rVV10's, unless a key names another method. An atom's number is its place in the cell, and a bonded neighbour is any atom within about 1.3 times the sum of the covalent radii, which at a saddle can be a mere contact. Energies count from the surface before the step, with any arriving gas far away. An imaginary wavenumber is from DFT's curvature along a direction that the optimiser's model gave, so its size is a lower limit. Stiff vibrations are the harmonic ones above 1300 cm⁻¹, of the atoms around the reacting bonds alone. Bader's charges are left out where their basins were doubtful, and on a slab with covalent bonds between like atoms, where their signs can mislead. Löwdin's are on another scale, and are too positive by the electrons that their orbitals miss, as their mean shows. A slab's gap and edges are those of the whole thin slab at its k-points, surface states and underside included, so they aren't the material's own. Those points omit Γ, so they can overstate even the slab's gap, and serve only to compare states. Where a molecule has no bound empty level, its LUMO is a state of its box. The dipole is the whole cell's, and is positive where its positive end is on top.", "in_order": [{"state": "the surface before the step", "is": "a minimum", "lengths_Å": {"Si55–H79": 1.49}, "stiff_vibrations_per_cm": [2154, 2161], "bonded_neighbours_Å": {"Si55": "H79 1.49, Si42 2.36, Si47 2.36, Si54 2.41", "H79": "Si55 1.49"}, "loewdin_charges_e": {"Si55": 0.15, "H79": -0.04, "mean of all atoms": 0.04}, "gap_eV": {"r²SCAN+rVV10": 1.69, "HSE06-D3(BJ)": 2.12}, "band_edges_from_the_vacuum_eV": {"r²SCAN+rVV10": {"highest_filled": -5.24, "lowest_empty": -3.56}, "HSE06-D3(BJ)": {"highest_filled": -5.49, "lowest_empty": -3.37}}, "dipole_e_Å": 0.04}, {"state": "the arriving gas", "is": "a molecule of SiC₆H₁₆O₃", "lengths_Å": {"Si81–O93": 1.64}, "bonded_neighbours_Å": {"Si81": "O103 1.63, O98 1.63, O93 1.64, C84 1.85", "O93": "C92 1.42, Si81 1.64"}, "loewdin_charges_e": {"Si81": 1.71, "O93": -0.61, "mean of all atoms": 0.04}, "homo_lumo_gap_eV": {"r²SCAN+rVV10": 6.5, "HSE06-D3(BJ)": 6.95}}, {"state": "the adsorbed complex", "is": "a minimum off the path, the lowest that was found with the gas whole, which may lie at another site", "energy_eV": -0.48, "lengths_Å": {"Si81–O93": 1.64, "H89–H74": 2.26, "Si81–H79": 3.11}, "bonded_neighbours_Å": {"H74": "Si50 1.49", "H79": "Si55 1.49", "Si81": "O98 1.63, O103 1.64, O93 1.64, C84 1.85", "H89": "C83 1.09", "O93": "C92 1.42, Si81 1.64"}, "loewdin_charges_e": {"H74": -0.06, "H79": -0.05, "Si81": 1.69, "H89": 0.18, "O93": -0.6, "mean of all atoms": 0.04}, "gap_eV": {"r²SCAN+rVV10": 1.68, "HSE06-D3(BJ)": 2.12}, "dipole_e_Å": 0.29}, {"state": "the path's start", "is": "a minimum", "energy_eV": -0.44, "lengths_Å": {"H79–O93": 2.42, "Si81–Si55": 4.27, "Si55–H79": 1.48, "Si81–O93": 1.63}}, {"state": "the saddle", "is": "a saddle", "energy_eV": 1.38, "lengths_Å": {"H79–O93": 0.99, "Si81–Si55": 2.93, "Si55–H79": 2.27, "Si81–O93": 1.81}, "angles_deg": {"Si55–H79–O93": 125, "Si81–O93–H79": 109, "H79–Si55–Si81": 51, "O93–Si81–Si55": 73}, "imaginary_wavenumber_per_cm": 82, "bonded_neighbours_Å": {"Si55": "Si42 2.37, Si47 2.40, Si54 2.42", "H79": "O93 0.99", "Si81": "O98 1.63, O103 1.67, O93 1.81, C84 1.86", "O93": "H79 0.99, C92 1.47, Si81 1.81"}, "loewdin_charges_e": {"Si55": -0.24, "H79": 0.39, "Si81": 1.54, "O93": -0.44, "mean of all atoms": 0.04}, "gap_eV": {"r²SCAN+rVV10": 1.64, "HSE06-D3(BJ)": 2.07}, "dipole_e_Å": 0.64}, {"state": "the path's end", "is": "a minimum", "energy_eV": 0.3, "lengths_Å": {"H79–O93": 0.96, "Si81–Si55": 2.36, "Si55–H79": 5.53, "Si81–O93": 5.99}, "bonded_neighbours_Å": {"Si55": "Si81 2.36, Si47 2.36, Si42 2.36, Si54 2.41", "H79": "O93 0.96", "Si81": "O98 1.64, O103 1.65, C84 1.86, Si55 2.36", "O93": "H79 0.96, C92 1.42"}, "loewdin_charges_e": {"Si55": -0.07, "H79": 0.4, "Si81": 1.32, "O93": -0.52, "mean of all atoms": 0.04}, "gap_eV": {"r²SCAN+rVV10": 1.68, "HSE06-D3(BJ)": 2.12}, "dipole_e_Å": 0.42}, {"state": "the surface after the step", "is": "a minimum", "lengths_Å": {"Si81–Si55": 2.36}, "stiff_vibrations_per_cm": [1434, 2144, 2996, 3038], "bonded_neighbours_Å": {"Si55": "Si81 2.36, Si42 2.36, Si47 2.36, Si54 2.41", "Si81": "O98 1.64, O103 1.65, C84 1.86, Si55 2.36"}, "loewdin_charges_e": {"Si55": -0.06, "Si81": 1.32, "mean of all atoms": 0.04}, "gap_eV": {"r²SCAN+rVV10": 1.69, "HSE06-D3(BJ)": 2.12}, "band_edges_from_the_vacuum_eV": {"r²SCAN+rVV10": {"highest_filled": -4.89, "lowest_empty": -3.2}, "HSE06-D3(BJ)": {"highest_filled": -5.14, "lowest_empty": -3.02}}, "dipole_e_Å": 0.28}, {"state": "the leaving gas", "is": "a molecule of CH₄O", "lengths_Å": {"H79–O93": 0.96}, "stiff_vibrations_per_cm": [1376, 1475, 1495, 1508, 2989, 3037, 3113, 3832], "bonded_neighbours_Å": {"H79": "O93 0.96", "O93": "H79 0.96, C92 1.42"}, "loewdin_charges_e": {"H79": 0.42, "O93": -0.55, "mean of all atoms": 0.05}, "homo_lumo_gap_eV": {"r²SCAN+rVV10": 6.43, "HSE06-D3(BJ)": 7.07}}]}, "structures": {"about": "Positions in Å of the reacting groups and the atoms that hold them, with the vacuum along +z. The slab is periodic in its plane, so two bonded atoms may be printed a cell apart. The minima and saddles are r²SCAN+rVV10's.", "the path's start": "Si42 6.87 9.43 13.71; Si47 9.58 12.15 13.73; Si54 10.37 8.65 14.92; Si55 8.67 10.34 14.92; H79 8.30 10.68 16.32; Si81 7.35 11.43 18.83; C82 11.47 10.47 19.08; C83 10.20 11.29 18.88; C84 8.92 10.49 19.13; H85 12.37 11.07 18.90; H86 11.53 10.09 20.10; H87 11.49 9.62 18.40; H88 10.22 12.17 19.54; H89 10.19 11.69 17.86; H90 8.91 9.60 18.48; H91 8.92 10.09 20.15; C92 7.98 13.84 17.71; O93 7.45 12.53 17.63; H94 8.32 14.13 16.72; H95 8.83 13.89 18.40; H96 7.22 14.54 18.05; C97 5.00 10.69 17.78; O98 6.22 10.34 18.40; H99 5.16 10.92 16.72; H100 4.31 9.85 17.85; H101 4.54 11.57 18.25; C102 6.62 11.73 21.41; O103 6.90 12.31 20.14; H104 6.27 12.52 22.07; H105 5.84 10.96 21.33; H106 7.51 11.28 21.85", "the saddle": "Si42 6.91 9.47 13.76; Si47 9.55 12.08 13.73; Si54 10.33 8.69 14.94; Si55 8.61 10.38 15.14; H79 8.64 12.37 16.23; Si81 7.85 10.98 17.91; C82 11.81 9.91 18.92; C83 10.65 10.70 18.34; C84 9.30 9.98 18.50; H85 12.76 10.44 18.79; H86 11.67 9.73 19.99; H87 11.90 8.93 18.42; H88 10.61 11.69 18.81; H89 10.83 10.88 17.27; H90 9.33 9.02 17.98; H91 9.13 9.77 19.57; C92 8.36 13.91 17.66; O93 8.22 12.55 17.11; H94 8.75 14.52 16.86; H95 9.05 13.87 18.50; H96 7.38 14.23 17.97; C97 5.27 10.61 17.20; O98 6.53 10.08 17.57; H99 5.29 10.91 16.14; H100 4.52 9.83 17.33; H101 5.01 11.48 17.80; C102 6.74 11.32 20.34; O103 7.36 11.90 19.21; H104 6.28 12.12 20.93; H105 5.97 10.60 20.06; H106 7.48 10.81 20.98", "the path's end": "Si42 6.87 9.43 13.72; Si47 9.58 12.15 13.72; Si54 10.34 8.67 14.94; Si55 8.64 10.38 14.97; H79 10.25 15.52 16.23; Si81 8.12 11.02 17.17; C82 11.80 10.11 19.06; C83 10.78 10.84 18.19; C84 9.35 10.37 18.42; H85 12.81 10.48 18.89; H86 11.56 10.23 20.12; H87 11.79 9.04 18.84; H88 10.85 11.92 18.37; H89 11.06 10.71 17.14; H90 9.30 9.27 18.37; H91 9.01 10.63 19.42; C92 11.01 16.60 17.65; O93 10.83 16.29 16.28; H94 11.74 17.41 17.70; H95 11.39 15.75 18.22; H96 10.08 16.95 18.11; C97 5.41 10.78 17.17; O98 6.68 10.46 17.72; H99 5.44 10.83 16.08; H100 4.70 10.01 17.47; H101 5.07 11.75 17.54; C102 7.89 13.49 18.22; O103 8.11 12.67 17.08; H104 7.63 14.49 17.87; H105 7.07 13.11 18.83; H106 8.79 13.55 18.83"}, "run_times": ["search for the step's paths with the learned potential PET-MAD and D3(BJ) (106 atoms): 6,378 s on 16 vCPUs (Intel Xeon).", "first guesses at the step's saddles with the learned potential PET-MAD and D3(BJ) (106 atoms): 535 s on 16 vCPUs (Intel Xeon).", "searches for saddles and their ends with a learned potential, and not DFT, 3 runs (106 atoms): 18 to 279 s each on one shared H100.", "turning groups about their bonds, with no energies: 4 s on 4 vCPUs (AMD EPYC).", "relaxations with a learned potential, and not DFT, 2 runs (100 to 106 atoms): 28 to 37 s each on one shared H100.", "checks of the proposed structures with the learned potential PET-MAD and D3(BJ), 2 runs (106 atoms): 53 to 151 s each on 8 vCPUs (AMD EPYC).", "r²SCAN+rVV10 relaxation in our DFT code, with the learned potential PET-MAD choosing the steps, 10 runs (80 to 106 atoms): 56 to 102 s each on 16 vCPUs (AMD EPYC, Intel Xeon).", "r²SCAN+rVV10 single point in our DFT code, with a search for lower electronic states, 13 runs (80 to 106 atoms): 63 to 114 s each on 16 vCPUs (AMD EPYC, Intel Xeon).", "r²SCAN+rVV10 relaxation of a molecule in our DFT code, with the learned potential PET-MAD choosing the steps, 3 runs (6 to 26 atoms): 27 to 72 s each on 8 vCPUs (AMD EPYC, Intel Xeon).", "r²SCAN+rVV10 single point of a molecule in our DFT code, with a search for lower electronic states, 3 runs (6 to 26 atoms): 22 to 53 s each on 8 vCPUs (AMD EPYC, Intel Xeon).", "r²SCAN+rVV10 search for saddles and their ends in our DFT code, with the learned potential PET-MAD choosing the steps (106 atoms): 1,433 s on 16 vCPUs (AMD EPYC).", "search for the lowest product with the learned potential PET-MAD and D3(BJ) (106 atoms): 319 s on 16 vCPUs (Intel Xeon).", "rev-vdW-DF2 single point of a molecule in our DFT code, with a search for lower electronic states, 2 runs (6 to 26 atoms): 23 to 43 s each on 8 vCPUs (AMD EPYC, Intel Xeon).", "RPBE single point of a molecule in our DFT code, with a search for lower electronic states, 2 runs (6 to 26 atoms): 14 to 32 s each on 8 vCPUs (AMD EPYC, Intel Xeon).", "HSE06-D3(BJ) single point of a molecule in our DFT code, with a search for lower electronic states (26 atoms): 15 s on one H200.", "ωB97M-V single point of a molecule in our DFT code, with a search for lower electronic states (26 atoms): 16 s on one H200.", "HSE06-D3(BJ) single point of a molecule in our DFT code, with a search for lower electronic states (6 atoms): 24 s on 8 vCPUs (Intel Xeon).", "ωB97M-V single point of a molecule in our DFT code, with a search for lower electronic states (6 atoms): 50 s on 8 vCPUs (AMD EPYC).", "rev-vdW-DF2 single point in our DFT code, with a search for lower electronic states (80 atoms): 54 s on 16 vCPUs (AMD EPYC).", "RPBE single point in our DFT code, with a search for lower electronic states (80 atoms): 43 s on 16 vCPUs (AMD EPYC).", "HSE06-D3(BJ) single point in our DFT code, with a search for lower electronic states (80 atoms): 15 s on one H200.", "ωB97M-V single point in our DFT code, with a search for lower electronic states (80 atoms): 39 s on one H200.", "rev-vdW-DF2 single points on 4 structures in our DFT code, with a search for lower electronic states (106 atoms): 342 s on 16 vCPUs (Intel Xeon).", "RPBE single points on 4 structures in our DFT code, with a search for lower electronic states (106 atoms): 294 s on 16 vCPUs (AMD EPYC).", "HSE06-D3(BJ) single points on 4 structures in our DFT code, with a search for lower electronic states (106 atoms): 74 s on one H200.", "ωB97M-V single points on 4 structures in our DFT code, with a search for lower electronic states (106 atoms): 167 s on one H200.", "r²SCAN+rVV10 force constants by finite differences in our DFT code, 5 runs (80 to 106 atoms): 289 to 1,427 s each on 16 vCPUs (AMD EPYC, Intel Xeon).", "r²SCAN+rVV10 force constants by finite differences in our DFT code, 2 runs (6 to 26 atoms): 142 to 977 s each on 8 vCPUs (AMD EPYC, Intel Xeon)."]}